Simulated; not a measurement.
{"formula": "Y2Fe2C3", "space_group": "C2/m", "property": "magnetic moments under pressure", "method": {"name": "r²SCAN, from cells of slightly less and more volume with the shape and atoms relaxed, at 0 K", "program": "dft", "known_error": "In our tests of r²SCAN on three strongly magnetic metals, the net moment's fall with pressure was within 12% of the measured one in two of them, but three times too small in YFe₂, and in 29 crystals whose d ln m/d ln V was 1 or more, another meta-GGA found no magnetic order in half, and typically differed by a factor of two in the rest."}, "notes": ["The remaining notes are on the crystal's structure and ground state.", "r²SCAN puts the magnetic metals Cr, Fe and Co too low in energy beside many of their compounds, so one that has been made can seem unstable, most of all where that element is among its competing phases.", "A non-collinear magnetic order, of which none was calculated, may be lower.", "r²SCAN can give a metal moments that are too large, or that the real one lacks, and can choose the wrong order."], "caution": "The crystal's structure or ground state is in some doubt; see the notes after the results.", "structure": {"cell": {"a": 10.184, "b": 3.45, "c": 5.452, "beta": 105.65}, "sites": [["Y", "4i", 0.3918, 0, 0.6898], ["Fe", "4i", 0.1562, 0, 0.891], ["C", "2a", 0, 0, 0], ["C", "4i", 0.292, 0, 0.2257]], "relaxed_in": "r²SCAN", "starting_structure": "a calculated one, made by putting other elements into a structure from the Materials Project or the Crystallography Open Database and relaxing it with the learned potential PET-OMat"}, "values": {"log_moment_slope_with_log_volume": 2.93, "hydrostatic_bulk_modulus_GPa": 129}, "ground_state": {"method": "r²SCAN", "program": "dft", "energy_above_hull_meV_per_atom": 103, "magnetic_order": "antiferromagnetic"}, "notes_on_the_results": {"notes": ["With 2% less and more volume (steps of 0.02 in ln V), and the shape and atoms relaxed, in the same magnetic order, the pressure changes by +2.67 and −2.49 GPa, which is a bulk modulus of 129 GPa. Each 1% of volume changes a by 0.48%, b by 0.33% and c by 0.21%, and the angles too.", "The integral of the spin density's size, which is 0.63 μB per atom, changes by −6.13% when squeezed and by +5.60% when stretched, so d ln m/d ln V is 2.93.", "The remaining notes are on the crystal's structure and ground state.", "In its magnetic order, a distortion shifts atoms by up to 0.02 Å, which is averaged out in the structure that is given."]}, "run_times": {"this_property": ["r²SCAN relaxation in a fixed cell, 7 runs (28 atoms, 270 k-points, spin-polarised): from 53 s (1 step) to 3.0 min (5 steps) on 16 vCPUs (AMD EPYC), summing to 13 min."]}}